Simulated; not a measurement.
{"formula": "Rb3MgCd2Cl9", "space_group": "P-3m1", "property": "spin–orbit splittings at the band edges", "method": {"name": "r²SCAN with spin–orbit coupling", "program": "dft", "known_error": "In our tests on 11 semiconductors with no atom heavier than tellurium, r²SCAN's split-off energies were typically 5% under the measured ones (in Carrier and Wei, arXiv:cond-mat/0403409), while its gaps are usually too narrow, and its spin splittings have had only one test against measurement (Sakano et al., arXiv:1205.3005)."}, "notes": ["The bands, and so the gap, were made self-consistent with spin–orbit coupling, with no atom moved.", "The crystal has an inversion, which with time reversal keeps every level twofold, so no band's spins are split.", "The remaining notes are on the crystal's structure and ground state.", "The gap of a halide in r²SCAN+rVV10 is typically 25 to 35% too narrow, by our tests."], "values": {"r²SCAN_gap_without_the_coupling_eV": 3.42, "r²SCAN_gap_with_the_coupling_eV": 3.39, "valence_top_at": "A", "conduction_bottom_at": "Γ", "valence_spin_splitting_meV": 0, "valence_spin_splitting_coefficient_α_eV_Å": 0, "conduction_spin_splitting_meV": 0, "conduction_spin_splitting_coefficient_α_eV_Å": 0}, "structure": {"cell": {"a": 7.222, "c": 8.851}, "sites": [["Rb", "1a", 0, 0, 0], ["Rb", "2d", "1/3", "2/3", 0.3315], ["Mg", "1b", 0, 0, 0.5], ["Cd", "2d", "1/3", "2/3", 0.8265], ["Cl", "3e", 0.5, 0, 0], ["Cl", "6i", 0.1624, 0.8376, 0.6613]], "relaxed_in": "r²SCAN+rVV10", "starting_structure": "a calculated one from the Alexandria database"}, "ground_state": {"method": "r²SCAN+rVV10", "program": "dft", "energy_above_hull_meV_per_atom": 18, "magnetic_order": "none"}, "notes_on_the_results": {"notes": ["Without the coupling, the valence edge at A has three levels within 1.0 meV. With it, the second pair of levels there lies 3.1 meV lower than the first, and the third 75 meV lower. The closest fit to one threefold level has a split-off energy of 74 meV. That doesn't count as a value, since without the coupling another level lies only 58 meV beyond them, and may be among those pairs.", "Without the coupling, the conduction edge isn't a threefold level that lies clear of the other bands, so it gets no split-off energy."]}, "run_times": {"this_property": ["r²SCAN single point, 2 runs (15 atoms): 20 s (36 k-points) and 21 s (5×5×5 k-mesh) on 4 vCPUs (Intel Xeon).", "r²SCAN single point with band energies, 2 runs (15 atoms, 36 k-points): 19 s (bands at 6 k-points) and 26 s (bands at 25 k-points) on 4 vCPUs (Intel Xeon).", "r²SCAN+SOC single point with band energies (15 atoms, 36 k-points, with a search for the band edges over many further k-points): 21 s on 16 vCPUs (Intel Xeon).", "Together these used 11 vCPU-minutes."]}}